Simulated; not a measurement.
{"property": "core-level binding energies and their shifts (XPS)", "surface": "bare NiSi(010), in the setting Pnma, whose b is the shortest axis", "species": "Ru(EtCp)2 (bis(ethylcyclopentadienyl)ruthenium), adsorbed whole. Its Ru is bonded to 1 Ni and 2 Si of the surface; 1 of its C is bonded to 1 Si of the surface; 2 of its C are each bonded to 1 Ni of the surface. Within the adsorbate 4 Ru–C bonds opened and 1 Ru–H bond formed.", "structure_from": "r²SCAN+rVV10 in our DFT code relaxed it, after a search with a learned potential. It's the lowest structure found in which the adsorbate stays whole, and its reactions, which may lead lower, weren't searched for. In that functional it lies at -2.68 eV from the clean slab and the free adsorbate.", "series": ["Core levels after adsorption of compounds of Ru on bare NiSi(010), in the setting Pnma, whose b is the shortest axis, changing the ligands", "Core levels after adsorption of Ru(EtCp)2 on bare silicides and aluminides, changing the compound"], "slab": "The slab was cut from the bulk crystal, with 5 atomic layers. The lowest 2 are held at the bulk's places. Its pattern was then repeated in a wider cell. Here its cell has 80 Ni, 80 Si, Ru, 14 C and 18 H in all, on 2.26 nm², which makes 0.44 of the added species per nm². This five-layer slab takes a (1×2) distortion of up to 0.5 Å, which is calculated and not a measured one, and an adsorbate can change it. The clean face is metastable, as a rearranged form of a slab of 80 atoms lies about 0.1 eV lower in r²SCAN+rVV10.", "definition": "A binding energy is the energy that takes one electron out of that atom's core shell, with the other electrons relaxed and the nuclei held, as in the main line of an X-ray photoelectron spectrum (XPS). It counts from the Fermi level. For a shift from a gas, the clean face's work function is added. A shift is this line less the other, so that a positive one is a higher binding energy. Its initial-state part is the change in the depth of the shell's Kohn–Sham level without a hole, and its final-state part is the rest, which is negative where the hole is better screened. Satellites, multiplets and vibrations are left out.", "method": "Plane-wave PAW DFT in VASP 6.6.1, in r²SCAN, RPBE and PBEsol, all on that one structure, with a cutoff of 450 eV, real-space projectors, Gaussian smearing of 0.15 eV, a shifted 2×2 mesh, and the Coulomb kernel cut off across the vacuum. The PAW files are Ni, Si_GW, Ru, C and H. Each energy is the difference of two self-consistent total energies, with and without the hole (ΔSCF). The hole is spherical and has no spin, and the rest of the core is frozen. The runs have no spin. The electron goes to the Fermi level. Our own classical correction, for a charge and its mirror image with the calculated dipole, takes out the repulsion of the hole's periodic images. Charges are Bader's, from critic2, and count the hole's own. They're only a rough guide to a shift, since a hole makes its atom's basin swell, and the border between two atoms of one element moves easily. So a species' gain of Bader electrons overstates what the hole draws from the slab, most of all where its atom is bonded to the surface. A bond here is a distance within about 0.4 Å of the sum of two covalent radii.", "scale": "The calculation gives only differences, so each functional is made to match one measured line of each element, which no shift depends on: Ru 3d5/2 at 280 eV from the Fermi level in ruthenium (as given by the X-Ray Data Booklet); C 1s at 290.84 eV in CH4 gas (as given by Wang and Chong, 2025); Ni 2p3/2 at 852.8 eV from the Fermi level in NiAl (as given by Hsu et al., 1988); Si 2p3/2 at 107.1 eV in SiH4 gas (our estimate from the 107.3 eV that Ozaki et al., 2016 give for Si 2p, which we take for the doublet's centre).", "known_errors": "Our lab check was on faces of metals, clean and with atoms or small molecules. r²SCAN missed 19 measured shifts of the substrate's own top atoms by 0.07 eV on average, or 20% of their mean size (RPBE by 0.06 eV and PBEsol by 0.06 eV), and by 0.1 at most, and had the right sign in 15 of the 15 of 0.2 eV or more. It missed 34 binding energies by 0.20 eV on average, or 0.05% (RPBE by 0.26 eV and PBEsol by 0.27 eV), and by 0.7 at most. In a change of those from one species or surface to another it missed by 0.29 eV, or 23% of the changes' mean size. That met our own marks. It had no case like this one, with such a species on this sort of substrate, so these values' errors may be larger. A transition metal's own line in a compound is less sure: r²SCAN missed 6 measured shifts of Ti, Cr, Fe and Co between gases by 0.45 eV on average, or 18% (HSE06 by 0.30 eV). The scale of Ru and Ni is set in a metallic crystal, and carries over to other materials less well. On such scales r²SCAN's binding energies of gases were off from measurements by -0.1 to +0.1 eV for Sn, -1.2 to -0.3 eV for Ti, -1.1 to -0.3 eV for Cr, +0.3 to +0.4 eV for Fe and +0.2 to +0.9 eV for Co (at most 0.3%), and no other element was tested. A distance between such a line and another element's has that error too, and shifts between like compounds should be surer. On the molecules by which we chose the PAW files, r²SCAN's shifts differed on average from those of all-electron PySCF, whose whole core relaxes, by 0.34 eV for Ru (5%; 3 molecules; 0.07 eV in the final-state part alone), 0.05 eV for C (1%; 10 molecules; 0.03 eV in the final-state part alone), 0.08 eV for Ni (8%; 3 molecules; 0.23 eV in the final-state part alone) and 0.18 eV for Si (7%; 6 molecules; 0.11 eV in the final-state part alone). In tests on Al, Cu or Ru, a line moved by 0.02 eV on average and 0.07 at most with the holes twice as far apart, at the same coverage (6 holes, in PBEsol); by 0.01 eV on average and 0.02 at most with a finer k-mesh (6 holes, in PBEsol); by 0.04 eV on average and 0.14 at most with a cutoff of 600 eV and exact projectors (6 holes, in r²SCAN). At the top of a tall species the holes' distance moved one by 0.11 eV. No thicker slab of a metal was tested. No shift of a surface species from a free molecule was checked against measurements, and such a one also has the error of the face's vacuum level. The lines are for this coverage, and include the field of the species in the other cells. In three PBEsol tests outside metals, a quarter of the coverage moved a line by 0.14 to 0.37 eV, or 14 to 27% of the species' change to the vacuum level. A line also depends on its structure: bonds 0.02 Å shorter moved one molecule's Hf 4f by 0.22 eV.", "doubts_on_the_structure": ["It counts as whole, but has 4 Ru–C bonds stretched by over 18%, and so has gone part of the way to a reaction."], "not_calculated": "The lines of 2 further sorts of atom in or beside the species.", "substrate": {"about": "Its own lines are of a hole in a supercell of 96 atoms of the bulk crystal, at the slab's calculated lattice. The scales' crystals have lattices of their own, so even a pure metal's line can differ a little from the one that sets its scale.", "binding_energy_eV": {"Ni 2p3/2": {"r²SCAN": 853.74, "RPBE": 853.68, "PBEsol": 853.66}, "Si 2p3/2": {"r²SCAN": 99.57, "RPBE": 99.68, "PBEsol": 99.77}}, "clean_face's_work_function_eV": {"r²SCAN": 4.72, "RPBE": 4.54, "PBEsol": 4.73}, "work_function_with_the_species_in_r²SCAN_eV": 4.02}, "lines": [{"line": "Ru 3d5/2", "atom": "Ru1", "which_is": "Ru in Ru(EtCp)2, bonded to H and 6 C, and to 2 Si and Ni of the surface", "atoms_like_it_with_itself": 1, "bond_lengths_ang": {"H": [1.83], "C": [2.21, 2.21, 2.23, 2.24, 2.3, 2.32], "surface Si": [2.34, 2.42], "surface Ni": [2.95]}, "height_over_the_clean_face's_outermost_heavy_atom_ang": 1.6, "binding_energy_eV": {"r²SCAN": 280.06, "RPBE": 280.01, "PBEsol": 279.96}, "shifts": [{"from": "free Ru(EtCp)2's Ru bonded to 10 C", "eV": {"r²SCAN": -0.71, "RPBE": -0.82, "PBEsol": -0.73}, "initial-state_part_in_r²SCAN_eV": 1.94, "final-state_part_in_r²SCAN_eV": -2.65}], "in_r²SCAN": {"bader_charge_without_and_with_the_hole_e": [0.0, -0.27], "species'_gain_of_bader_electrons_with_the_hole": 1.06, "correction_for_the_hole's_images_already_included_eV": 0.0}}, {"line": "C 1s", "atom": "C2", "which_is": "C in Ru(EtCp)2, bonded to H, 2 C and Ru, and to Ni of the surface", "atoms_like_it_with_itself": 1, "bond_lengths_ang": {"H": [1.15], "C": [1.4, 1.51], "Ru": [2.32], "surface Ni": [2.32]}, "height_over_the_clean_face's_outermost_heavy_atom_ang": 1.8, "binding_energy_eV": {"r²SCAN": 284.6, "RPBE": 284.6, "PBEsol": 284.73}, "shifts": [{"from": "free Ru(EtCp)2's C bonded to H, 2 C and Ru (the one at 289.87 eV in r²SCAN, 1.43, 1.43 and 2.18 Å from its heavy neighbours)", "eV": {"r²SCAN": -0.55, "RPBE": -0.66, "PBEsol": -0.54}, "initial-state_part_in_r²SCAN_eV": 1.92, "final-state_part_in_r²SCAN_eV": -2.47}], "in_r²SCAN": {"bader_charge_without_and_with_the_hole_e": [-0.23, -1.18], "species'_gain_of_bader_electrons_with_the_hole": 0.74, "correction_for_the_hole's_images_already_included_eV": 0.0}}, {"line": "C 1s", "atom": "C3", "which_is": "C in Ru(EtCp)2, bonded to H and 2 C, and to Si of the surface", "atoms_like_it_with_itself": 1, "bond_lengths_ang": {"H": [1.09], "C": [1.47, 1.51], "surface Si": [1.97]}, "height_over_the_clean_face's_outermost_heavy_atom_ang": 1.9, "binding_energy_eV": {"r²SCAN": 284.19, "RPBE": 284.2, "PBEsol": 284.27}, "shifts": [{"from": "free Ru(EtCp)2's C bonded to H, 2 C and Ru (the one at 289.76 eV in r²SCAN, 1.43, 1.43 and 2.18 Å from its heavy neighbours)", "eV": {"r²SCAN": -0.86, "RPBE": -0.95, "PBEsol": -0.89}, "initial-state_part_in_r²SCAN_eV": 1.11, "final-state_part_in_r²SCAN_eV": -1.97}], "in_r²SCAN": {"bader_charge_without_and_with_the_hole_e": [-0.57, -1.34], "species'_gain_of_bader_electrons_with_the_hole": 0.62, "correction_for_the_hole's_images_already_included_eV": -0.01}}, {"line": "C 1s", "atom": "C4", "which_is": "C in Ru(EtCp)2, bonded to H and 2 C, and to Ni of the surface", "atoms_like_it_with_itself": 1, "bond_lengths_ang": {"H": [1.08], "C": [1.4, 1.43], "surface Ni": [2.38]}, "height_over_the_clean_face's_outermost_heavy_atom_ang": 2.4, "binding_energy_eV": {"r²SCAN": 284.16, "RPBE": 284.13, "PBEsol": 284.23}, "shifts": [{"from": "free Ru(EtCp)2's C bonded to H, 2 C and Ru (the one at 289.87 eV in r²SCAN, 1.43, 1.43 and 2.18 Å from its heavy neighbours)", "eV": {"r²SCAN": -0.99, "RPBE": -1.12, "PBEsol": -1.03}, "initial-state_part_in_r²SCAN_eV": 1.35, "final-state_part_in_r²SCAN_eV": -2.34}], "in_r²SCAN": {"bader_charge_without_and_with_the_hole_e": [-0.09, -1.27], "species'_gain_of_bader_electrons_with_the_hole": 0.77, "correction_for_the_hole's_images_already_included_eV": 0.0}}, {"line": "C 1s", "atom": "C5", "which_is": "C in Ru(EtCp)2, bonded to H, 2 C and Ru", "atoms_like_it_with_itself": 4, "bond_lengths_ang": {"H": [1.08], "C": [1.43, 1.44], "Ru": [2.24]}, "height_over_the_clean_face's_outermost_heavy_atom_ang": 2.7, "binding_energy_eV": {"r²SCAN": 284.7, "RPBE": 284.7, "PBEsol": 284.77}, "shifts": [{"from": "free Ru(EtCp)2's C bonded to H, 2 C and Ru (the one at 289.76 eV in r²SCAN, 1.43, 1.43 and 2.18 Å from its heavy neighbours)", "eV": {"r²SCAN": -0.34, "RPBE": -0.46, "PBEsol": -0.39}, "initial-state_part_in_r²SCAN_eV": 1.7, "final-state_part_in_r²SCAN_eV": -2.04}], "in_r²SCAN": {"bader_charge_without_and_with_the_hole_e": [-0.2, -1.25], "species'_gain_of_bader_electrons_with_the_hole": 0.72, "range_of_the_like_atoms'_initial-state_shifts_from_this_one_eV": [-0.06, 0.01], "correction_for_the_hole's_images_already_included_eV": -0.01}}, {"line": "C 1s", "atom": "C6", "which_is": "C in Ru(EtCp)2, bonded to 3 C and Ru", "atoms_like_it_with_itself": 1, "bond_lengths_ang": {"C": [1.42, 1.44, 1.49], "Ru": [2.3]}, "height_over_the_clean_face's_outermost_heavy_atom_ang": 3.3, "binding_energy_eV": {"r²SCAN": 284.75, "RPBE": 284.74, "PBEsol": 284.86}, "shifts": [{"from": "free Ru(EtCp)2's C bonded to 3 C and Ru", "eV": {"r²SCAN": -0.49, "RPBE": -0.61, "PBEsol": -0.54}, "initial-state_part_in_r²SCAN_eV": 1.57, "final-state_part_in_r²SCAN_eV": -2.06}], "in_r²SCAN": {"bader_charge_without_and_with_the_hole_e": [-0.09, -1.19], "species'_gain_of_bader_electrons_with_the_hole": 0.77, "correction_for_the_hole's_images_already_included_eV": -0.01}}, {"line": "C 1s", "atom": "C7", "which_is": "C in Ru(EtCp)2, bonded to 3 C", "atoms_like_it_with_itself": 1, "bond_lengths_ang": {"C": [1.37, 1.47, 1.49]}, "height_over_the_clean_face's_outermost_heavy_atom_ang": 2.8, "binding_energy_eV": {"r²SCAN": 284.05, "RPBE": 284.02, "PBEsol": 284.15}, "shifts": [{"from": "free Ru(EtCp)2's C bonded to 3 C and Ru", "eV": {"r²SCAN": -1.18, "RPBE": -1.32, "PBEsol": -1.24}, "initial-state_part_in_r²SCAN_eV": 1.08, "final-state_part_in_r²SCAN_eV": -2.26}], "in_r²SCAN": {"bader_charge_without_and_with_the_hole_e": [-0.07, -1.19], "species'_gain_of_bader_electrons_with_the_hole": 0.74, "correction_for_the_hole's_images_already_included_eV": -0.01}}, {"line": "C 1s", "atom": "C8", "which_is": "C in Ru(EtCp)2, bonded to H and 2 C", "atoms_like_it_with_itself": 1, "bond_lengths_ang": {"H": [1.08], "C": [1.37, 1.43]}, "height_over_the_clean_face's_outermost_heavy_atom_ang": 3.1, "binding_energy_eV": {"r²SCAN": 283.99, "RPBE": 283.97, "PBEsol": 284.03}, "shifts": [{"from": "free Ru(EtCp)2's C bonded to H, 2 C and Ru (the one at 289.77 eV in r²SCAN, 1.43, 1.43 and 2.18 Å from its heavy neighbours)", "eV": {"r²SCAN": -1.05, "RPBE": -1.19, "PBEsol": -1.13}, "initial-state_part_in_r²SCAN_eV": 0.77, "final-state_part_in_r²SCAN_eV": -1.82}], "in_r²SCAN": {"bader_charge_without_and_with_the_hole_e": [-0.1, -1.24], "species'_gain_of_bader_electrons_with_the_hole": 0.61, "correction_for_the_hole's_images_already_included_eV": -0.02}}, {"line": "Ni 2p3/2", "atom": "Ni9", "which_is": "surface Ni bonded to 4 Si, and to 2 C of the species", "atoms_like_it_with_itself": 1, "bond_lengths_ang": {"Si": [2.22, 2.29, 2.32, 2.34], "species C": [2.32, 2.38]}, "height_over_the_clean_face's_outermost_heavy_atom_ang": 0.1, "binding_energy_eV": {"r²SCAN": 852.98, "RPBE": 852.95, "PBEsol": 852.95}, "shifts": [{"from": "the substrate's own line", "eV": {"r²SCAN": -0.76, "RPBE": -0.73, "PBEsol": -0.71}, "initial-state_part_in_r²SCAN_eV": -0.75, "final-state_part_in_r²SCAN_eV": -0.01}], "in_r²SCAN": {"bader_charge_without_and_with_the_hole_e": [-0.37, -0.01], "correction_for_the_hole's_images_already_included_eV": 0.0}}, {"line": "Si 2p3/2", "atom": "Si10", "which_is": "surface Si bonded to 4 Ni and Si, and to Ru of the species", "atoms_like_it_with_itself": 2, "bond_lengths_ang": {"Ni": [2.28, 2.35, 2.43, 2.47], "Si": [2.57], "species Ru": [2.42]}, "height_over_the_clean_face's_outermost_heavy_atom_ang": 0.2, "binding_energy_eV": {"r²SCAN": 99.08, "RPBE": 99.2, "PBEsol": 99.34}, "shifts": [{"from": "the substrate's own line", "eV": {"r²SCAN": -0.48, "RPBE": -0.47, "PBEsol": -0.42}, "initial-state_part_in_r²SCAN_eV": -0.46, "final-state_part_in_r²SCAN_eV": -0.02}], "in_r²SCAN": {"bader_charge_without_and_with_the_hole_e": [0.4, -0.4], "correction_for_the_hole's_images_already_included_eV": 0.0}}, {"line": "Ni 2p3/2", "atom": "Ni11", "which_is": "surface Ni bonded to 6 Si, and to Ru of the species", "atoms_like_it_with_itself": 1, "bond_lengths_ang": {"Si": [2.31, 2.35, 2.35, 2.38, 2.42, 2.54], "species Ru": [2.95]}, "height_over_the_clean_face's_outermost_heavy_atom_ang": -1.3, "binding_energy_eV": {"r²SCAN": 853.39, "RPBE": 853.34, "PBEsol": 853.33}, "shifts": [{"from": "the substrate's own line", "eV": {"r²SCAN": -0.35, "RPBE": -0.34, "PBEsol": -0.33}, "initial-state_part_in_r²SCAN_eV": -0.25, "final-state_part_in_r²SCAN_eV": -0.1}], "in_r²SCAN": {"bader_charge_without_and_with_the_hole_e": [-0.42, -0.04], "correction_for_the_hole's_images_already_included_eV": 0.0}}, {"line": "Si 2p3/2", "atom": "Si12", "which_is": "surface Si bonded to 4 Ni and Si, and to C of the species", "atoms_like_it_with_itself": 1, "bond_lengths_ang": {"Ni": [2.29, 2.38, 2.39, 2.39], "Si": [2.5], "species C": [1.97]}, "height_over_the_clean_face's_outermost_heavy_atom_ang": 0.0, "binding_energy_eV": {"r²SCAN": 99.43, "RPBE": 99.53, "PBEsol": 99.64}, "shifts": [{"from": "the substrate's own line", "eV": {"r²SCAN": -0.14, "RPBE": -0.15, "PBEsol": -0.13}, "initial-state_part_in_r²SCAN_eV": -0.1, "final-state_part_in_r²SCAN_eV": -0.04}], "in_r²SCAN": {"bader_charge_without_and_with_the_hole_e": [0.84, -0.03], "correction_for_the_hole's_images_already_included_eV": 0.0}}], "agreement_of_the_functionals": {"shifts_whose_sign_they_agree_on": 12, "shifts_whose_sign_they_disagree_on": 0, "their_mean_span": "0.09 eV, or 14% of the shifts' mean size"}, "clean_face's_top_atoms'_binding_energies_in_r²SCAN_eV": ["Si bonded to 4 Ni and Si, 0.0 Å deep: 98.99", "Ni bonded to 4 Si, 0.0 Å deep: 852.90", "Si bonded to 5 Ni, 0.0 Å deep: 99.49", "Ni bonded to 5 Si, 0.1 Å deep: 852.82", "Ni bonded to 6 Si, 1.4 Å deep: 853.49", "Si bonded to 6 Ni and Si, 1.7 Å deep: 99.35", "Ni bonded to 6 Si, 2.0 Å deep: 853.55"], "structure": {"about": "In Å, with z along the outward normal. The atoms with lines are numbered, and the rest of the species and the slab's nearest atoms follow.", "cell_ang": [[15.057, 0.0, 0.0], [-1.294, 15.001, 0.0], [0.0, 0.0, 23.0]], "atoms": ["Ru1 0.00 0.00 0.00", "C2 -0.12 -2.32 0.15", "C3 -1.46 -3.01 0.26", "C4 0.81 -3.13 0.81", "C5 -0.43 1.92 1.07", "C6 -1.27 0.93 1.68", "C7 -1.23 -4.13 1.18", "C8 0.12 -4.20 1.46", "Ni9 0.92 -3.53 -1.53", "Si10 1.96 -0.05 -1.42", "Ni11 0.19 0.34 -2.92", "Si12 -1.35 -3.71 -1.58", "C -2.76 1.01 1.81", "C -3.18 2.04 2.86", "C -0.41 -0.07 2.19", "C 0.96 0.31 1.97", "C 0.94 1.55 1.27", "H -0.76 2.86 0.64", "H -3.20 1.27 0.84", "H -3.15 0.02 2.06", "H -2.78 1.79 3.84", "H -4.27 2.07 2.93", "H -2.83 3.03 2.59", "H -0.74 -0.98 2.68", "H 1.83 -0.24 2.29", "H 1.81 2.12 0.97", "C -2.31 -5.07 1.58", "C -1.82 -6.32 2.29", "H 0.60 -4.99 2.02", "H -3.03 -4.53 2.21", "H -2.87 -5.35 0.68", "H -1.29 -6.08 3.22", "H -1.14 -6.89 1.65", "H -2.66 -6.97 2.54", "H -2.36 -2.40 0.38", "H 0.22 -1.66 -0.73", "H 1.86 -2.89 0.93", "Si 0.93 -4.86 -3.30", "Ni 4.21 0.23 -1.64", "Si 0.10 2.64 -3.08", "Si 1.23 -1.84 -3.10", "Si -1.72 -0.12 -1.58", "Si 3.05 -4.49 -1.70", "Si 1.64 0.29 -4.77", "Ni -1.11 -1.93 -3.13", "Ni -3.23 -3.38 -3.02", "Ni -0.35 -5.88 -1.76", "Ni 3.12 -2.16 -1.76", "Ni 2.35 1.83 -2.97", "Ni -1.52 2.12 -1.60", "Si -2.23 -5.54 -3.04", "Si -1.27 -0.43 -4.84", "Ni -3.86 0.75 -1.75", "Ni -1.25 1.81 -4.86", "Ni -0.39 4.50 -1.74", "Ni -2.58 -7.24 -1.63", "Si 1.81 3.68 -1.65", "Si 4.33 -1.15 -3.34", "Si -2.69 4.17 -1.67", "Si -1.78 -3.47 -4.84", "Ni -4.99 -1.59 -1.64"]}, "run_times": ["the ground state of a slab in VASP, in PBEsol and then RPBE and then r²SCAN (193 atoms): 1,678 s on 32 vCPUs (AMD EPYC).", "a core hole of a slab in VASP, in PBEsol and then RPBE and then r²SCAN, 12 runs (193 atoms): 1,745 to 4,862 s each on 32 vCPUs (AMD EPYC, Intel Xeon)."]}